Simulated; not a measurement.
{"formula": "CdZnTe2", "space_group": "P-4m2", "property": "self-trapping of a carrier as a small polaron", "of": {"carrier": "electron"}, "method": {"name": "r²SCAN+rVV10 supercell at one k-point, searched from several distortions in PBEsol, with the carrier's self-interaction avoided by taking its energy from an orbital of the distorted, neutral cell and its forces from a run with a twentieth of it", "program": "VASP 6.6.1, with our DFT code for the permittivities", "known_error": "In 34 cases in oxides and halides, of which only three were free holes, it agreed with measurement on whether a carrier traps itself."}, "notes": ["A starting distortion around a single atom was calculated for Zn and Cd, and for no other element.", "The values leave out spin–orbit coupling.", "The remaining notes are on the crystal's structure and ground state.", "The gap in r²SCAN+rVV10 is typically 20 to 30% too narrow, by our tests.", "With spin–orbit coupling a gap in r²SCAN+rVV10 is usually too narrow, so it needn't be nearer the real one than the gap without."], "values": {"trapping_energy_eV": 0.0}, "structure": {"cell": {"a": 4.436, "c": 6.346}, "sites": [["Cd", "1a", 0, 0, 0], ["Zn", "1c", 0.5, 0.5, 0.5], ["Te", "2g", 0, 0.5, 0.2705]], "relaxed_in": "r²SCAN+rVV10", "starting_structure": "an ordered model of a disordered alloy, made by putting other elements into a structure from the Materials Project or the Crystallography Open Database and relaxing it with the learned potential PET-OMat"}, "ground_state": {"method": "r²SCAN+rVV10", "program": "our DFT code", "energy_above_hull_meV_per_atom": 12, "magnetic_order": "none"}, "notes_on_the_results": {"notes": ["The supercell has 48 atoms, and its images lie 11.8 Å apart. In that cell, at one mean-value k-point, away from Γ, VASP relaxed two starting distortions with PBEsol, in which none bound the electron, and then the likeliest of them with r²SCAN+rVV10. In r²SCAN+rVV10, at that k-point, the undistorted cell's lowest empty orbital is 45% on Zn, 39% on Te and 17% on Cd, counting only what lies within spheres about the atoms, which would miss much of it if it is s-like.", "No self-trapped electron was found. From the likeliest starting structure it spread too far to count as localised in both functionals, even when the forces that it exerts on the atoms were artificially increased. So the trapping energy is given as 0. A large polaron, wider than the cell, isn't ruled out.", "The remaining notes are on the crystal's structure and ground state.", "Another structure of this formula, one from the Materials Project in space group I-42d, lies 8 meV per atom below the crystal."]}, "run_times": {"this_property": ["Our DFT code, r²SCAN single point, 2 runs (4 atoms): 5 s (72 k-points) and 7 s (294 k-points) on 4 vCPUs (AMD EPYC).", "Our DFT code, r²SCAN single point with band energies, 2 runs (4 atoms, 72 k-points): 4 s (bands at 13 k-points) and 10 s (bands at 66 k-points) on 4 vCPUs (AMD EPYC).", "Our DFT code, r²SCAN DFPT Γ-point phonons, permittivity and Born charges with their ground state (4 atoms, 245 k-points, 700-point k-mesh for the density and further k-points of its own for the field's response): 1.8 min on 4 vCPUs (Intel Xeon Platinum 8375C).", "pydefect, finite-size charge corrections: 1 s on 4 vCPUs (AMD EPYC)."]}}